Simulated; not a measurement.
{"formula": "Ba5Nb4O15", "space_group": "P-3m1", "property": "the electronic and static permittivities, Born charges and optical vibrations at Γ", "method": {"name": "the dielectric response, starting from the crystal as relaxed in r²SCAN", "program": "our DFT code", "run_in": "r²SCAN", "as_run": ["Our DFT code calculated the response to a field and the vibrations at Γ by perturbation theory in r²SCAN, for the relaxed crystal."], "by_quantity": ["birefringence: r²SCAN, of the electrons alone, at long wavelengths; in size", "refractive index: r²SCAN, of the electrons alone, at long wavelengths"], "in_general": "Perturbation theory gives the electronic permittivity and, except in most magnets, the Born charges. Where it can't take the ground state's functional, another stands in. Harmonic vibrations give the ions' part. Against measurements, r²SCAN's electronic permittivity was typically 5% off (HSE06's 2%), at worst 31% high or 66% low, and the top frequency 3%. Across 120 crystals, r²SCAN's static permittivity was typically 4% off below 20, and 21% above. Our DFT code gives the electrons' response and force constants. A repeat uses VASP. Our own scripts take slopes where runs give only forces or Berry phases, impose symmetry and sum rules, find the modes, and apply Gonze and Lee's formulas."}, "notes": ["Our DFT code calculated the response to a field and the vibrations at Γ by perturbation theory in r²SCAN, for the relaxed crystal."], "values": {"electronic_permittivity": 4.64, "static_permittivity": 73.3, "refractive_index": 2.154, "birefringence": 0.131, "lowest_optical_vibration_at_Γ_in_cm⁻¹": 66, "highest_vibration_at_Γ_without_the_longitudinal_shift_in_cm⁻¹": 849, "highest_vibration_at_Γ_with_the_longitudinal_shift_in_cm⁻¹": 855}, "structure": {"cell": {"a": 5.811, "c": 11.821}, "sites": [["Ba", "1a", 0, 0, 0], ["Ba", "2d", "1/3", "2/3", 0.2083], ["Ba", "2d", "1/3", "2/3", 0.5708], ["Nb", "2c", 0, 0, 0.317], ["Nb", "2d", "1/3", "2/3", 0.8948], ["O", "3e", 0.5, 0, 0], ["O", "6i", 0.1634, 0.8366, 0.3871], ["O", "6i", 0.1696, 0.8304, 0.8082]], "relaxed_in": "r²SCAN", "starting_structure": "a measured one from the Crystallography Open Database"}, "notes_on_the_results": {"notes": ["Electronic permittivity ε∞, with the ions held: 4.82 in the plane of a and b and 4.27 along c, with a mean of 4.64. Well below the gap and above the vibrations, the mean gives a refractive index of 2.154, and the birefringence is 0.131, with the lower index for a field along c.", "Born charges in e, as means over directions, with their range over an element's sites: Ba +2.62 to +3.12, Nb +5.78 to +7.22, O −3.01 to −2.41.", "Static permittivity, with the ions free and the cell held: 98.9 in the plane of a and b and 22.1 along c, with a mean of 73.3. Of the 68.7 that the ions add to the mean, 25.8 comes from the vibration at 107 cm⁻¹ (kinetic energy 56% O and 38% Ba), 19.8 from that at 66 cm⁻¹ (71% Ba and 21% O) and 10.2 from that at 111 cm⁻¹ (75% Ba and 22% O). The polar vibrations' mean frequency, weighted by what each adds and taken over inverse squares, is 92 cm⁻¹.", "Optical vibrations at Γ, without the longitudinal shift, run from 66 to 849 cm⁻¹, and number 69. The lowest one's kinetic energy is 71% Ba and 21% O, and the highest one's 95% O. With the field that a long polar wave brings, the highest frequency in any direction is 855 cm⁻¹."]}, "run_times": {"this_calculation": ["Our DFT code, r²SCAN DFPT Γ-point phonons, permittivity and Born charges with their ground state (24 atoms, 36 k-points, 48-point k-mesh for the field's response in a reduced basis): 6.7 min on 16 vCPUs (AMD EPYC).", "Our DFT code, r²SCAN DFPT Γ-point phonons with their ground state (24 atoms, 144 k-points): 30 min on 16 vCPUs (AMD EPYC).", "Together these used 9.8 vCPU-hours."]}}